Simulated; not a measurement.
{"material": "amorphous SiO₂/largely crystalline HfO₂ with an oxide layer of 50% Al and 50% Hg", "family": "dipole layers between amorphous silica and largely crystalline hafnia", "design": {"dopant": "Hg", "codopant": "Al", "share": 50}, "added_cations_1e14_per_cm2": {"Al": 3.63, "Hg": 3.63}, "method": "Learned potentials made this structure. NEP89 quenched the two films, and PET-MAD relaxed them, and then, with every mass set to 25 u, melted the middle of the stack at 5000 K, held it at 3200 K for 4.5 ps, cooled it to 1400 K in 9 ps and then to 100 K, and relaxed it. r²SCAN at 500 eV (PAW, Γ point, dipole correction) then relaxed it for up to 12 steps, towards 0.12 eV/Å. Atoms tagged 0 stayed where the potentials put them, and those tagged 2 moved as one body. The undoped stacks' and crystalline oxides' values were calculated beforehand in the DFT code, with the same PAW files. A threshold shift is the vacuum step of a blank, which is the same stack with a layer of HfO₂, less this stack's.", "check_against_measurements": "This method missed its check: for six elements, differences between mean shifts were 0.32 V off, where 0.25 was allowed and predicting no change gives 0.44. That supports a large change's direction, and not its size. The other quantities are unchecked. Measured with Al alone, in other stacks: +40 mV for each 10¹⁴/cm² (Suarez-Segovia et al., IEEE Electron Device Letters), and +0.12 V for 0.56 nm of its oxide (Zheng et al., IEEE Transactions on Electron Devices, 2022). No measured shift was compared for Hg.", "limits": "There is no silicon channel, gate metal or fixed charge, and the layer was put at the interface by hand. The potentials have no explicit long-range electrostatics. PET-MAD's energies favour large dipoles more than r²SCAN's do, so it probably exaggerates differences between layers. The slab's free faces can set its gap. The melt's height is fixed by an assumed volume for each oxide, which the added thickness mostly repeats.", "note": "This is one small glass. Its step scatters from glass to glass by 0.6 to 1.2 V, depending on the layer, so only the mean of many is a prediction. A state's shares are as the DFT code divides it among the atoms, and another division would give other shares.", "zero_of_the_shifts": "The blank only adds HfO₂ to HfO₂, which should shift nothing, yet its vacuum step lies 0.26 ± 0.05 V from that of the stack with no layer, for an unknown cause. So the zero of these shifts is unsure by about that much, and those from the blank were mostly more negative than the measured ones.", "threshold_shift_of_all_cells_V": {"mean": -0.323, "standard_error": 0.075, "cells": 103, "mean_from_the_stack_with_no_layer": -0.052}, "r2SCAN": {"vacuum_step_hafnia_less_silica_eV": -0.53, "slab_gap_eV": 1.969, "highest_filled_state_shares": {"O": 0.94, "Si": 0.0, "Hf": 0.05, "Hg": 0.0, "Al": 0.0}, "lowest_empty_state_shares": {"O": 0.49, "Si": 0.04, "Hf": 0.01, "Hg": 0.46, "Al": 0.0}, "threshold_shift_V": -1.375, "largest_force_left_eV_per_angstrom": 0.11, "dopants": {"Al": {"effective_coordination_number": 4.16, "oxygen_bond_angstrom": 1.794, "share_of_its_oxygens_on_Si": 0.12, "share_of_its_oxygens_on_Hf": 0.88}, "Hg": {"effective_coordination_number": 2.39, "oxygen_bond_angstrom": 2.107, "share_of_its_oxygens_on_Si": 0.75, "share_of_its_oxygens_on_Hf": 0.38}}, "Si_O_Si_bridges": 43, "oxygens_on_one_Si": 11, "O_O_bonds": 0}, "structure_from_the_learned_potentials": {"cell_angstrom": [10.5, 10.5, 29.0], "elements": "O O O O O Si O Si O O O O Si O Si O Si O Si O O O O Si O Si Si Si O Si O O O Si O Si Si O Si Si O O Si O O Si O Si O O O O O O O Si Si O O O O Si O O O O O O Si O O Si O Hf O O O O Hf Hf O O Hf O O Hf O O Hf O Hf O O O O O Hf O Hf O O O O O O O Hf O O O Hf Hf Hf O O Hf O Hf Hf O O O Hf Hf Hf O O O O O O Hf Hf Hf O O Hf O O O O O O Hf Hg O O O Al Al Hg O Al Hg O O O O Hg Al O O", "tags": "000101110101011001100000000101101110000000101101110011000101111110111101122221211211221121212222121122221221211221121212221111222112111211111212111111111111111111", "positions_angstrom": [[1.98, 3.914, 8.174], [7.871, 2.614, 8.292], [5.545, 5.747, 6.796], [5.456, 8.132, 10.668], [4.013, 0.08, 6.216], [8.483, 1.284, 14.704], [3.846, 6.072, 10.131], [0.494, 5.544, 11.77], [9.98, 6.447, 5.414], [9.029, 2.114, 13.391], [4.756, 4.007, 8.564], [6.424, 1.701, 10.604], [0.583, 4.335, 8.904], [7.199, 9.794, 9.805], [3.97, 7.558, 10.862], [0.914, 9.46, 9.154], [7.845, 2.907, 6.677], [0.118, 4.098, 12.474], [2.34, 10.191, 9.759], [8.814, 4.104, 6.156], [8.344, 1.584, 5.842], [6.611, 7.559, 8.473], [1.002, 4.284, 5.76], [5.262, 9.753, 6.832], [1.362, 9.98, 6.64], [8.335, 0.04, 6.364], [10.143, 5.045, 6.255], [7.48, 0.318, 11.049], [5.351, 8.254, 6.209], [7.87, 5.402, 14.875], [8.599, 9.691, 11.925], [2.798, 0.661, 8.468], [9.8, 6.632, 11.707], [5.664, 1.0, 13.463], [8.587, 2.112, 16.088], [9.176, 7.733, 6.053], [5.084, 4.227, 6.994], [10.095, 8.07, 7.35], [2.203, 3.553, 6.586], [0.196, 9.522, 7.705], [6.27, 3.27, 6.426], [4.989, 9.603, 8.419], [5.502, 2.845, 11.272], [9.394, 0.018, 7.619], [8.825, 1.092, 10.408], [4.501, 4.583, 10.042], [2.123, 1.965, 6.281], [2.97, 6.59, 13.543], [6.425, 0.049, 12.405], [5.924, 4.402, 10.88], [6.756, 10.362, 6.703], [8.835, 9.25, 5.435], [3.892, 7.361, 12.444], [4.359, 0.424, 14.167], [10.26, 2.956, 9.076], [2.582, 0.539, 6.868], [6.294, 7.138, 6.926], [3.017, 8.736, 10.217], [7.734, 7.048, 6.245], [2.747, 7.657, 14.724], [8.546, 3.501, 11.041], [9.086, 3.565, 12.588], [8.353, 4.692, 13.499], [1.699, 6.145, 12.637], [1.978, 0.556, 11.032], [10.331, 5.324, 7.857], [3.906, 3.201, 10.792], [0.948, 5.135, 10.252], [8.786, 2.538, 9.684], [5.354, 2.469, 12.836], [3.7, 4.014, 6.178], [6.065, 8.799, 9.348], [5.037, 4.793, 19.408], [1.84, 7.424, 22.058], [5.338, 0.741, 23.586], [0.09, 1.055, 21.759], [5.337, 3.548, 23.524], [2.595, 3.058, 17.521], [8.841, 2.174, 22.053], [7.028, 4.478, 19.568], [8.86, 10.255, 14.94], [1.838, 0.742, 23.581], [3.463, 3.306, 19.4], [8.898, 5.682, 16.069], [5.342, 8.801, 23.532], [5.341, 7.425, 22.062], [5.516, 9.815, 19.348], [9.406, 4.876, 19.227], [3.591, 10.09, 23.157], [2.245, 7.627, 20.018], [0.092, 10.092, 23.155], [5.382, 2.331, 19.919], [3.59, 1.056, 21.766], [8.84, 5.989, 23.583], [5.335, 5.988, 23.585], [7.094, 8.833, 21.58], [8.672, 1.417, 18.242], [0.09, 6.308, 21.763], [2.869, 4.274, 15.855], [8.227, 8.403, 17.424], [1.838, 5.988, 23.579], [3.59, 6.308, 21.763], [1.836, 3.548, 23.518], [7.089, 6.309, 21.77], [7.198, 6.321, 18.652], [3.583, 3.578, 21.568], [0.087, 4.837, 23.148], [4.564, 2.534, 16.019], [0.09, 8.828, 21.577], [8.889, 7.644, 19.977], [1.584, 1.217, 17.955], [3.586, 4.838, 23.15], [5.339, 2.174, 22.056], [10.447, 2.471, 18.098], [2.393, 4.971, 19.382], [7.091, 10.091, 23.162], [3.615, 0.883, 18.692], [1.839, 2.173, 22.05], [7.096, 8.465, 19.299], [1.843, 8.799, 23.527], [8.839, 3.55, 23.522], [0.085, 3.579, 21.565], [10.276, 9.118, 19.399], [1.688, 7.506, 16.412], [3.415, 9.31, 19.488], [8.473, 10.178, 19.441], [7.088, 3.582, 21.57], [7.09, 1.059, 21.772], [8.842, 8.8, 23.535], [3.65, 5.286, 14.219], [8.861, 2.416, 19.992], [7.088, 4.839, 23.154], [9.134, 6.386, 17.932], [3.678, 6.375, 19.027], [3.245, 8.15, 17.812], [8.845, 0.742, 23.583], [6.498, 2.718, 16.3], [1.531, 10.158, 19.379], [5.194, 7.506, 19.928], [1.424, 5.553, 16.181], [3.992, 5.689, 17.013], [3.599, 8.832, 21.576], [0.275, 7.602, 18.144], [8.841, 7.428, 22.063], [2.227, 1.869, 12.575], [7.32, 3.431, 17.996], [0.108, 8.285, 15.638], [2.254, 0.487, 16.278], [5.388, 0.955, 18.831], [3.394, 1.349, 15.32], [7.828, 8.317, 13.217], [6.803, 1.369, 14.614], [9.424, 9.304, 16.341], [5.349, 6.606, 15.761], [6.646, 1.06, 17.619], [1.653, 2.452, 19.957], [10.131, 10.45, 17.571], [2.435, 2.646, 14.473], [10.125, 8.529, 10.822], [10.429, 3.427, 19.665], [7.089, 6.858, 14.489], [6.646, 4.493, 15.413]]}, "structure_after_r2SCAN": {"cell_angstrom": [10.5, 10.5, 29.0], "elements": "O O O O O Si O Si O O O O Si O Si O Si O Si O O O O Si O Si Si Si O Si O O O Si O Si Si O Si Si O O Si O O Si O Si O O O O O O O Si Si O O O O Si O O O O O O Si O O Si O Hf O O O O Hf Hf O O Hf O O Hf O O Hf O Hf O O O O O Hf O Hf O O O O O O O Hf O O O Hf Hf Hf O O Hf O Hf Hf O O O Hf Hf Hf O O O O O O Hf Hf Hf O O Hf O O O O O O Hf Hg O O O Al Al Hg O Al Hg O O O O Hg Al O O", "tags": "000101110101011001100000000101101110000000101101110011000101111110111101122221211211221121212222121122221221211221121212221111222112111211111212111111111111111111", "positions_angstrom": [[1.98, 3.914, 8.174], [7.871, 2.614, 8.292], [5.545, 5.747, 6.796], [5.471, 8.146, 10.658], [4.013, 0.08, 6.216], [8.371, 1.326, 14.574], [3.832, 6.114, 10.054], [0.416, 5.6, 11.72], [9.98, 6.447, 5.414], [8.889, 2.182, 13.27], [4.756, 4.007, 8.564], [6.383, 1.751, 10.552], [0.583, 4.335, 8.904], [7.197, 9.833, 9.749], [3.976, 7.58, 10.819], [0.914, 9.46, 9.154], [7.845, 2.907, 6.677], [0.025, 4.184, 12.47], [2.325, 10.195, 9.744], [8.814, 4.104, 6.156], [8.344, 1.584, 5.842], [6.611, 7.559, 8.473], [1.002, 4.284, 5.76], [5.262, 9.753, 6.832], [1.362, 9.98, 6.64], [8.335, 0.04, 6.364], [10.143, 5.045, 6.255], [7.426, 0.364, 11.0], [5.351, 8.254, 6.209], [7.698, 5.464, 14.736], [8.53, 9.746, 11.907], [2.798, 0.661, 8.468], [9.7, 6.652, 11.579], [5.553, 0.996, 13.366], [8.464, 2.177, 15.937], [9.176, 7.733, 6.053], [5.084, 4.227, 6.994], [10.095, 8.07, 7.35], [2.203, 3.553, 6.586], [0.196, 9.522, 7.705], [6.27, 3.27, 6.426], [4.989, 9.603, 8.419], [5.452, 2.883, 11.232], [9.394, 0.018, 7.619], [8.791, 1.136, 10.41], [4.467, 4.617, 10.021], [2.123, 1.965, 6.281], [2.905, 6.617, 13.452], [6.314, 0.059, 12.292], [5.875, 4.447, 10.876], [6.756, 10.362, 6.703], [8.835, 9.25, 5.435], [3.886, 7.35, 12.387], [4.225, 0.438, 14.034], [10.26, 2.956, 9.076], [2.582, 0.539, 6.868], [6.294, 7.138, 6.926], [3.034, 8.769, 10.192], [7.734, 7.048, 6.245], [2.72, 7.693, 14.629], [8.506, 3.584, 10.953], [8.988, 3.649, 12.514], [8.203, 4.775, 13.36], [1.597, 6.284, 12.553], [1.924, 0.568, 10.991], [10.331, 5.324, 7.857], [3.861, 3.237, 10.748], [0.941, 5.131, 10.247], [8.778, 2.569, 9.67], [5.286, 2.488, 12.781], [3.7, 4.014, 6.178], [6.075, 8.808, 9.337], [4.873, 4.821, 19.264], [1.68, 7.439, 21.845], [5.177, 0.756, 23.373], [-0.071, 1.069, 21.546], [5.176, 3.563, 23.31], [2.417, 3.058, 17.317], [8.68, 2.189, 21.84], [6.848, 4.515, 19.396], [8.769, 10.308, 14.796], [1.677, 0.756, 23.368], [3.306, 3.316, 19.201], [8.74, 5.727, 15.915], [5.181, 8.816, 23.319], [5.181, 7.44, 21.849], [5.369, 9.849, 19.129], [9.251, 4.892, 19.046], [3.43, 10.105, 22.944], [2.072, 7.645, 19.803], [-0.069, 10.107, 22.942], [5.23, 2.344, 19.701], [3.429, 1.07, 21.552], [8.68, 6.004, 23.37], [5.175, 6.002, 23.372], [6.934, 8.848, 21.367], [8.52, 1.426, 18.06], [-0.071, 6.322, 21.55], [2.696, 4.301, 15.721], [8.066, 8.438, 17.213], [1.678, 6.003, 23.366], [3.429, 6.323, 21.55], [1.676, 3.563, 23.305], [6.929, 6.324, 21.557], [7.029, 6.355, 18.469], [3.423, 3.593, 21.355], [-0.073, 4.852, 22.935], [4.443, 2.53, 15.887], [-0.071, 8.843, 21.364], [8.746, 7.658, 19.752], [1.416, 1.221, 17.762], [3.425, 4.853, 22.936], [5.178, 2.189, 21.843], [10.295, 2.489, 17.905], [2.224, 4.967, 19.168], [6.931, 10.106, 22.948], [3.464, 0.905, 18.476], [1.678, 2.188, 21.837], [6.935, 8.502, 19.094], [1.683, 8.814, 23.314], [8.678, 3.565, 23.309], [-0.076, 3.594, 21.352], [10.141, 9.146, 19.222], [1.524, 7.569, 16.235], [3.278, 9.327, 19.286], [8.332, 10.189, 19.255], [6.927, 3.597, 21.357], [6.93, 1.074, 21.559], [8.681, 8.815, 23.322], [3.527, 5.27, 14.08], [8.709, 2.431, 19.789], [6.928, 4.854, 22.941], [8.971, 6.416, 17.795], [3.511, 6.381, 18.858], [3.111, 8.15, 17.615], [8.684, 0.757, 23.37], [6.369, 2.764, 16.132], [1.392, 10.176, 19.192], [5.022, 7.549, 19.72], [1.284, 5.625, 15.987], [3.868, 5.633, 16.876], [3.438, 8.847, 21.363], [0.109, 7.661, 17.913], [8.681, 7.442, 21.85], [2.103, 1.871, 12.511], [7.147, 3.472, 17.824], [-0.026, 8.327, 15.382], [2.097, 0.468, 16.093], [5.232, 0.978, 18.602], [3.264, 1.364, 15.203], [7.692, 8.364, 13.144], [6.692, 1.342, 14.508], [9.298, 9.305, 16.167], [5.176, 6.66, 15.639], [6.518, 1.08, 17.425], [1.499, 2.457, 19.748], [9.994, 10.462, 17.39], [2.294, 2.665, 14.365], [10.057, 8.596, 10.838], [10.272, 3.44, 19.464], [6.909, 6.911, 14.365], [6.478, 4.535, 15.238]]}, "run_times": ["melt and quench of 2 cells with the learned potential PET-MAD, 64 runs (162 atoms): 2,296 to 6,358 s each on 4 vCPUs (AMD EPYC, Intel Xeon).", "r²SCAN relaxation, 126 runs (162 atoms): 115 to 1,462 s each on 16 vCPUs (AMD EPYC, Intel Xeon).", "HSE06 single point, 4 runs (162 atoms): 617 to 666 s each on 16 vCPUs (AMD EPYC)."]}